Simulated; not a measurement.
{"formula": "Re", "space_group": "P6_3/mmc", "property": "relaxed structure and ground state", "method": {"name": "r²SCAN+rVV10", "program": "dft", "spin_orbit_shift_from": {"band gap": "r²SCAN+rVV10+SOC"}, "in_general": "The crystal is relaxed with density functional theory in a plane-wave PAW code, using r²SCAN+rVV10, with spin. That is r²SCAN, a meta-GGA functional, with the nonlocal rVV10 term for dispersion forces. DFT starts from a learned potential's guess (PET-MAD or PET-OMat) where that lies near the starting structure, and from the starting structure too where the guess goes far. A few collinear magnetic orders are tried wherever a moment survives, and the relaxation keeps the starting symmetry unless such an order lowers it. All this is at 0 K, for perfectly ordered crystals, without zero-point energy, spin–orbit coupling or a Hubbard U."}, "structure": {"cell": {"a": 2.752, "c": 4.452}, "sites": [["Re", "2c", "1/3", "2/3", 0.25]], "relaxed_in": "r²SCAN+rVV10", "starting_structure": "a measured one from the Crystallography Open Database", "before_relaxation": {"space_group": "P6_3/mmc", "cell": {"a": 2.761, "c": 4.458}, "sites": [["Re", "2c", "1/3", "2/3", 0.25]]}}, "values": {"volume_Å3_per_atom": 14.6, "density_g_per_cm3": 21.19, "formation_energy_eV_per_atom": 0.0, "cohesive_energy_eV_per_atom": 8.0, "band_gap_eV": 0.0, "formation_energy_with_spin_orbit_eV_per_atom": 0.0, "band_gap_with_spin_orbit_eV": 0.0, "magnetic_order": "none"}, "measured": ["Measured at an unlisted temperature: a = 2.761 Å and c = 4.458 Å (Wyckoff, Crystal Structures, volume 1, 1963; COD 9008512). The relaxed volume is 0.8% smaller."], "notes_on_the_results": {"notes": ["Relaxed Re: space group P6_3/mmc, 2 atoms in the primitive cell, 14.60 Å³ per atom, 21.19 g/cm³", "Neighbours: Re has 12 Re (6 at 2.73 and 6 at 2.75 Å) [anticuboctahedron].", "Formation energy: 0.000 eV per atom, from hcp Re (space group P6_3/mmc).", "Magnetism: no moments. No lower state came from starting with parallel spins.", "Band gap (r²SCAN+rVV10): none, so it is a metal. The density of states at the Fermi level, averaged over about 0.1 eV, is 0.71 per eV per atom.", "In r²SCAN+rVV10 it is a metal with spin–orbit coupling and without it. The coupling lowers the density of states at the Fermi level by 0.08 per eV per atom, to 0.63.", "In r²SCAN+rVV10 the coupling hardly changes the formation energy."]}, "run_times": {"this_calculation": ["r²SCAN+rVV10 single point, 3 runs (2 atoms): from 2 s (2,250 k-points, light settings) to 9 s (2,250 k-points, spin-polarised, light settings) on 4 vCPUs, summing to 20 s.", "r²SCAN+rVV10 relaxation, 2 runs (2 atoms): 16 s (3,564 k-points, 5 steps) and 20 s (8,640 k-points, 4 steps) on 4 vCPUs.", "r²SCAN+rVV10 single point with band energies (2 atoms, 1,764 k-points, bands at 502 k-points): 5 s on 4 vCPUs (AMD EPYC).", "r²SCAN+rVV10 single point with density of states (2 atoms, 5,733 k-points): 6 s on 4 vCPUs (AMD EPYC).", "r²SCAN+rVV10+SOC single point with density of states (2 atoms, 5,733 k-points): 6 s on 16 vCPUs (AMD EPYC).", "Together these used 6.1 vCPU-minutes."]}}